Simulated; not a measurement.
{"material": "amorphous La₀.₆Hf₀.₄O₁.₄₆N₀.₁₆ on 4H-SiC", "family": "amorphous insulators on GaN and silicon carbide", "design": {"channel": "4H-SiC", "host": "La", "guest": "Hf", "share": 0.4, "nitrogen": 0.1}, "what": "one cell of amorphous La₀.₆Hf₀.₄O₁.₄₆N₀.₁₆", "formula": "Hf15La22N6O54", "method": "Quenched from the melt with the learned potential PET-MAD, which also gave the vibrations, and relaxed with its cell in r²SCAN (our DFT code). The gap with vibrations is from one snapshot, so its difference from the gap at rest is noisy. A gap is at Γ. It passes over one filled level for every 20 anions, and up to as many empty ones that are spread over fewer than ten atoms. The optical permittivity is from r²SCAN in VASP.", "check_against_measurements": {"summary": "Barriers for holes were compared with 18 photoemission values from three groups, mostly of simple oxides on GaN. A change of insulator within one group's values was 0.63 eV off, against 1.03 eV for predicting no change, but among the metal oxides alone it was hardly better than predicting no change. Barriers for electrons failed the same check (1.6 eV off, no better than no change), and oxynitrides, the interface's own dipole and the other properties are unchecked.", "properties": {"barrier for holes": {"bar": "missed, with an error in a change of 0.63 eV, where 0.5 was allowed and predicting no change gives 1.03", "least_change_taken_as_resolved": "0.65 eV"}}, "failed": {"barrier for electrons": "an error in a change of 1.63 eV, against a bar of 0.50 and 1.60 for predicting no change"}}, "known_limit": "Against 12 measured cases on GaN and SiC, ten of this method's conduction edges were within about 0.8 eV, as often high as low. MgO's was about 3 eV too low, and that of an oxide of Al and Ti 1.5 eV too high. So a change in the barrier for electrons between insulators was no better than predicting none.", "caveats": ["By our own rule, a cell is partly crystallised if its cations' strongest Bragg peak is over half a perfect crystal's. Glassy ones have 0.15 to 0.4 of it, and some lie between.", "The hybrid's gaps of these glasses can miss those of real films by about 2 eV either way. Silica's is 9.9 eV against a measured 8.9 (Afanas'ev and Stesmans, 2000), and MgO's barriers on GaN are 2.3 eV for holes and 0.1 for electrons, against a measured 1.2 and 2.8 (Supardan and colleagues, 2019)."], "quench_ps": 13.8, "partly_crystallised": false, "density_g_cm3": 7.279, "optical_permittivity_zz": 4.464, "gap_ev": {"r2scan": 3.098, "hse06": 3.988, "dielectric_dependent_pbe0": 4.529, "dielectric_dependent_pbe0_with_vibrations": 4.506}, "cations": {"Hf": {"anions_around": 5.8, "median_bond_angstrom": 2.101}, "La": {"anions_around": 6.5, "median_bond_angstrom": 2.462}}, "largest_force_left_ev_angstrom": 0.022, "structure_from_learned_potential": {"lattice_angstrom": [[11.479, 0.0, 0.0], [0.0, 11.479, 0.0], [0.0, 0.0, 11.479]], "sites_fractional": [["O", 0.0484, 0.2429, 0.5263], ["La", 0.3795, 0.5351, 0.6752], ["N", 0.9184, 0.5605, 0.0974], ["O", 0.6068, 0.8858, 0.6147], ["La", 0.708, 0.0704, 0.5677], ["La", 0.2924, 0.6399, 0.243], ["N", 0.5005, 0.6698, 0.3303], ["La", 0.9788, 0.639, 0.7168], ["O", 0.6364, 0.1727, 0.0101], ["O", 0.4452, 0.0078, 0.9397], ["Hf", 0.954, 0.9193, 0.5292], ["O", 0.7026, 0.4771, 0.3842], ["O", 0.032, 0.3655, 0.0218], ["O", 0.9851, 0.8385, 0.1391], ["O", 0.1954, 0.4847, 0.1472], ["Hf", 0.0753, 0.8298, 0.9802], ["Hf", 0.8266, 0.9055, 0.8396], ["La", 0.9677, 0.2984, 0.7155], ["O", 0.2364, 0.2198, 0.0158], ["La", 0.2736, 0.2722, 0.8001], ["O", 0.7827, 0.7569, 0.7557], ["O", 0.9887, 0.9653, 0.8877], ["La", 0.6629, 0.2732, 0.1781], ["Hf", 0.3183, 0.0761, 0.0568], ["N", 0.2896, 0.1024, 0.6837], ["O", 0.9262, 0.4995, 0.575], ["O", 0.2993, 0.8725, 0.761], ["O", 0.8614, 0.9715, 0.672], ["O", 0.1454, 0.7053, 0.8791], ["La", 0.7187, 0.4587, 0.5931], ["La", 0.1365, 0.4415, 0.4924], ["O", 0.4427, 0.1625, 0.147], ["Hf", 0.5823, 0.7509, 0.1918], ["N", 0.8305, 0.0085, 0.4166], ["N", 0.2488, 0.0154, 0.2066], ["O", 0.0585, 0.984, 0.3841], ["O", 0.7583, 0.8957, 0.0228], ["O", 0.2006, 0.9651, 0.9552], ["O", 0.1988, 0.7793, 0.3544], ["La", 0.3605, 0.805, 0.9562], ["La", 0.3101, 0.3128, 0.2238], ["Hf", 0.5246, 0.4984, 0.3659], ["Hf", 0.6219, 0.721, 0.7044], ["O", 0.6915, 0.4013, 0.9989], ["O", 0.4063, 0.907, 0.4686], ["O", 0.7676, 0.2633, 0.6471], ["La", 0.1949, 0.1023, 0.4945], ["O", 0.0281, 0.5368, 0.34], ["La", 0.4527, 0.2552, 0.5387], ["La", 0.1686, 0.5126, 0.9453], ["O", 0.6809, 0.0132, 0.8415], ["O", 0.8706, 0.253, 0.9029], ["O", 0.5246, 0.7513, 0.8489], ["O", 0.9456, 0.7494, 0.5283], ["O", 0.6763, 0.6733, 0.5343], ["O", 0.4502, 0.7084, 0.6035], ["O", 0.5197, 0.4461, 0.5353], ["La", 0.8544, 0.6272, 0.392], ["Hf", 0.8453, 0.7198, 0.0793], ["O", 0.5905, 0.1545, 0.426], ["O", 0.4424, 0.6639, 0.0929], ["O", 0.3417, 0.1898, 0.3864], ["Hf", 0.6146, 0.0034, 0.0191], ["O", 0.3358, 0.4725, 0.3687], ["O", 0.6778, 0.6634, 0.0701], ["La", 0.2494, 0.7938, 0.5592], ["O", 0.7834, 0.7696, 0.2428], ["Hf", 0.8661, 0.4258, 0.9807], ["La", 0.0184, 0.1557, 0.0075], ["O", 0.9151, 0.0678, 0.1847], ["O", 0.6032, 0.5467, 0.7476], ["O", 0.1212, 0.4195, 0.775], ["O", 0.9204, 0.7563, 0.9226], ["O", 0.5205, 0.1896, 0.7187], ["La", 0.6715, 0.2457, 0.8376], ["O", 0.2009, 0.7788, 0.1065], ["Hf", 0.7959, 0.9555, 0.2519], ["O", 0.1068, 0.3046, 0.2891], ["La", 0.4632, 0.9893, 0.7319], ["O", 0.295, 0.362, 0.6129], ["O", 0.0967, 0.1658, 0.8136], ["O", 0.5126, 0.4014, 0.2221], ["O", 0.507, 0.8895, 0.118], ["La", 0.4691, 0.0312, 0.3055], ["Hf", 0.1314, 0.8943, 0.2469], ["La", 0.5509, 0.5502, 0.9566], ["Hf", 0.1684, 0.0012, 0.7675], ["O", 0.8794, 0.4888, 0.8229], ["Hf", 0.5424, 0.7895, 0.468], ["O", 0.6665, 0.0533, 0.1921], ["O", 0.616, 0.8761, 0.3316], ["O", 0.364, 0.4759, 0.876], ["O", 0.8754, 0.3277, 0.2006], ["Hf", 0.0241, 0.4382, 0.1954], ["O", 0.1893, 0.6071, 0.6058], ["La", 0.9456, 0.1887, 0.3426], ["N", 0.1072, 0.9408, 0.6155]]}, "structure_after_r2scan": {"lattice_angstrom": [[11.738, 0.038, -0.094], [0.038, 11.74, -0.107], [-0.094, -0.107, 11.064]], "sites_fractional": [["O", 0.048, 0.2485, 0.5236], ["La", 0.3935, 0.5367, 0.6752], ["N", 0.9089, 0.5582, 0.1129], ["O", 0.6143, 0.8894, 0.6184], ["La", 0.7074, 0.0632, 0.5502], ["La", 0.298, 0.6336, 0.2495], ["N", 0.5031, 0.665, 0.3364], ["La", 0.9608, 0.6437, 0.7237], ["O", 0.6046, 0.1553, 0.0013], ["O", 0.4327, 0.0115, 0.9446], ["Hf", 0.9578, 0.9193, 0.5189], ["O", 0.7067, 0.4864, 0.3888], ["O", 0.0337, 0.3843, 0.0015], ["O", 0.9838, 0.8454, 0.1449], ["O", 0.1977, 0.486, 0.144], ["Hf", 0.0705, 0.8284, 0.9783], ["Hf", 0.8321, 0.9063, 0.8348], ["La", 0.956, 0.3041, 0.7147], ["O", 0.2332, 0.2204, 0.0238], ["La", 0.2557, 0.279, 0.8011], ["O", 0.783, 0.7573, 0.7557], ["O", 0.9917, 0.9588, 0.8792], ["La", 0.6388, 0.2443, 0.1799], ["Hf", 0.3161, 0.0777, 0.059], ["N", 0.2853, 0.1089, 0.6937], ["O", 0.914, 0.5092, 0.5721], ["O", 0.2874, 0.8787, 0.7715], ["O", 0.8599, 0.9686, 0.6596], ["O", 0.1299, 0.7058, 0.8624], ["La", 0.7174, 0.474, 0.6134], ["La", 0.1398, 0.4432, 0.5141], ["O", 0.4361, 0.1659, 0.1585], ["Hf", 0.5864, 0.7514, 0.1997], ["N", 0.842, 0.0111, 0.3976], ["N", 0.2732, 0.9934, 0.21], ["O", 0.0673, 0.9829, 0.3756], ["O", 0.7653, 0.8863, 0.0181], ["O", 0.1904, 0.9691, 0.969], ["O", 0.2068, 0.7759, 0.357], ["La", 0.3636, 0.8147, 0.9682], ["La", 0.3098, 0.3152, 0.2261], ["Hf", 0.5344, 0.4983, 0.3636], ["Hf", 0.6162, 0.7338, 0.7321], ["O", 0.6857, 0.382, 0.9982], ["O", 0.4061, 0.9114, 0.4908], ["O", 0.7669, 0.2717, 0.6393], ["La", 0.1923, 0.1053, 0.4927], ["O", 0.0368, 0.5231, 0.3462], ["La", 0.4606, 0.257, 0.5335], ["La", 0.1668, 0.5241, 0.9343], ["O", 0.7019, 0.02, 0.8418], ["O", 0.8675, 0.2544, 0.9056], ["O", 0.5484, 0.8306, 0.8662], ["O", 0.9494, 0.7522, 0.5224], ["O", 0.6581, 0.6702, 0.556], ["O", 0.4476, 0.7272, 0.6375], ["O", 0.5292, 0.4447, 0.5409], ["La", 0.8642, 0.6158, 0.3842], ["Hf", 0.8356, 0.7104, 0.0756], ["O", 0.594, 0.1696, 0.3932], ["O", 0.4394, 0.6665, 0.0945], ["O", 0.3387, 0.1875, 0.3912], ["Hf", 0.6132, 0.9836, 0.0039], ["O", 0.3515, 0.4672, 0.3685], ["O", 0.6718, 0.6567, 0.0669], ["La", 0.2454, 0.7957, 0.5724], ["O", 0.7791, 0.7716, 0.2401], ["Hf", 0.8546, 0.4204, 0.9918], ["La", 0.0217, 0.1726, 0.0141], ["O", 0.9263, 0.0768, 0.1677], ["O", 0.5856, 0.5703, 0.7823], ["O", 0.11, 0.4303, 0.749], ["O", 0.9221, 0.7515, 0.9237], ["O", 0.5509, 0.1527, 0.6796], ["La", 0.6789, 0.2237, 0.8347], ["O", 0.1957, 0.7676, 0.1002], ["Hf", 0.8233, 0.9535, 0.2224], ["O", 0.1065, 0.2909, 0.2644], ["La", 0.4542, 0.9813, 0.7207], ["O", 0.307, 0.3618, 0.6185], ["O", 0.0867, 0.171, 0.8118], ["O", 0.5177, 0.412, 0.2033], ["O", 0.5121, 0.883, 0.1187], ["La", 0.4646, 0.0204, 0.3089], ["Hf", 0.1449, 0.8882, 0.2453], ["La", 0.5378, 0.518, 0.9931], ["Hf", 0.1637, 0.0083, 0.7742], ["O", 0.8607, 0.4872, 0.8257], ["Hf", 0.5394, 0.7866, 0.4835], ["O", 0.6786, 0.0347, 0.1761], ["O", 0.603, 0.8703, 0.3453], ["O", 0.357, 0.4732, 0.879], ["O", 0.8865, 0.3248, 0.1759], ["Hf", 0.0329, 0.4358, 0.1893], ["O", 0.215, 0.6054, 0.599], ["La", 0.9411, 0.1969, 0.3375], ["N", 0.1051, 0.947, 0.6155]]}, "run_times": ["r²SCAN and HSE06 on the channel's crystal in our DFT code (8 atoms): 8 s on 16 vCPUs (Intel Xeon).", "melt, quench and vibrations of the glass with PET-MAD, 6 runs (97 atoms): 1,845 to 2,354 s each on 4 vCPUs (AMD EPYC).", "r²SCAN relaxation of the glass in our DFT code, 6 runs (97 atoms): 405 to 953 s each on 16 vCPUs (AMD EPYC, Intel Xeon).", "levels of the glass in our DFT code, once with HSE06 and twice with dielectric-dependent PBE0, 6 runs (97 atoms): 450 to 757 s each on 16 vCPUs (AMD EPYC, Intel Xeon).", "melt and quench of the insulator on the channel with PET-MAD, 10 runs (271 atoms): 576 to 1,571 s each on 16 vCPUs (AMD EPYC, Intel Xeon).", "r²SCAN relaxation of the stack in our DFT code, 10 runs (367 atoms): 285 to 672 s each on 16 vCPUs (AMD EPYC, Intel Xeon)."]}